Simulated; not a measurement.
{"formula": "HfTiS4", "space_group": "C2/m", "property": "large polarons", "method": {"name": "r²SCAN+rVV10, by Fröhlich's model and Feynman's solution of it, from the band masses, the Born charges and the vibrations at Γ, with the response to a field in r²SCAN", "program": "dft", "known_error": "In our tests on six simple semiconductors and halides, the electrons' coupling lay within 20% of the value that follows from measurements in five (listed by Devreese, arXiv:cond-mat/0004497) and was half of it in CuCl (whose measured phonon we took from memory), and holes, edges of d or f bands and compounds of Pb, Bi or Po weren't tested."}, "notes": ["Spin–orbit coupling is left out. Where an edge is made of the levels of Hf, other than s levels, it can change that carrier's mass severalfold, and the other values change with the mass.", "Masses are in electron masses, at the polar phonons' energy from each band edge, and α is the Fröhlich coupling. The model leaves out short-range forces, which can trap a carrier whatever its α.", "Here k is in the reciprocal vectors of the cell that is given."], "caution": "Some of these results are doubtful; see the notes after them.", "structure": {"cell": {"a": 13.117, "b": 3.528, "c": 6.107, "beta": 117.63}, "sites": [["Hf", "2a", 0, 0, 0], ["Ti", "2d", 0, 0.5, 0.5], ["S", "4i", 0.1209, 0, 0.7768], ["S", "4i", 0.3764, 0, 0.6996]], "relaxed_in": "r²SCAN+rVV10", "starting_structure": "a calculated one from the Alexandria database"}, "values": {"electron_frohlich_coupling": null, "electron_polaron_binding_meV": null, "electron_polaron_mass_m_e": null, "hole_frohlich_coupling": 1.83, "hole_polaron_binding_meV": 60, "hole_polaron_mass_m_e": 1.2, "mean_longitudinal_polar_phonon_meV": 30}, "ground_state": {"method": "r²SCAN+rVV10", "program": "dft", "energy_above_hull_meV_per_atom": 18, "magnetic_order": "none"}, "notes_on_the_results": {"notes": ["ε∞ is 10.81 and ε₀ is 204, and 1/ε∞ − 1/ε₀, as a mean over directions, is 0.0852. The longitudinal polar modes that screen most lie between 11 and 44 meV. One mean stands for them only roughly.", "Electrons, at Γ: the conductivity mass is 0.64, and α uses ⟨√m⟩² = 0.75. Summed over the polar modes, α is 1.67, and with a mean phonon of 29 meV the length √(ħ/2mω) is 13.3 Å. The polaron is bound by 49.2 meV, and its mass is 0.94. With the band's anisotropy, the coupling adds to the polaron's mass, to first order, as α = 2.06 would in a round band. By direction and band, the masses run from about 0.30 to 2.5 or more, so one mass stands for them only roughly. None of these numbers for the electrons counts as a value, since in r²SCAN+rVV10 another valley at the zone-boundary point k = (0.5, 0.5, −0.5), or a flat stretch of the band, lies within 0.05 eV of their edge, and the model leaves that out.", "Holes, at a point near k = (0, 0.08, 0): the conductivity mass is 0.65, and α uses ⟨√m⟩² = 1.2. Summed over the polar modes, α is 1.83, and with a mean phonon of 32 meV the length √(ħ/2mω) is 10.1 Å. The polaron is bound by 59.9 meV, and its mass is 1.2. With the band's anisotropy, the coupling adds to the polaron's mass, to first order, as α = 3.17 would in a round band. By direction and band, the masses run from about 0.25 to 6.1 or more, so one mass stands for them only roughly. At Γ the valence bands are within 0.03 eV of this edge, which a parabola with that conductivity mass wouldn't be, so the holes' values are rough.", "Each band within 0.12 eV of an edge is calculated out to 0.4 Å⁻¹ from it, and interpolated smoothly between the calculated directions. The conductivity mass is from the carriers' mean squared speed in those bands, by Boltzmann's weights. Their kT is set to two fifths of the phonons' energy, so that a parabolic band's current would be carried at that energy.", "For the coupling and the range of masses, a band is taken as a parabola in each direction, which understates α and the polaron's mass where it flattens further out. Where it doesn't reach the phonons' energy, the parabola is fitted where it comes nearest to that, and is rough. In the coupling, a split-off band counts by its Boltzmann factor at 300 K, or is left out if it's over 0.04 eV away and flat in some direction. A polaron's mass is the conductivity mass times the factor that Feynman's whole solution gives for the ellipsoid that best fits its band.", "With so narrow a calculated gap, ε∞ and a light band's mass can be far off, and the polarons' values with them.", "The remaining notes are on the crystal's structure and ground state.", "At its size, the gap in r²SCAN+rVV10 is typically 20 to 40% too narrow, by our tests, and can be under half the real one."]}, "run_times": {"this_property": ["r²SCAN+rVV10 finite-difference Γ-point phonons with their ground state, 2 runs (6 atoms): 47 s (288 k-points) and 2.4 min (1,296 k-points) on 16 vCPUs (AMD EPYC).", "r²SCAN DFPT permittivity and Born charges with their ground state (6 atoms, 288 k-points, 1,296-point k-mesh for the density and further k-points of its own for the field's response): 64 s on 16 vCPUs (AMD EPYC).", "r²SCAN+rVV10 single point with band energies, 7 runs (6 atoms, 200 k-points): from 7 s (bands at 17 k-points) to 12 s (bands at 105 k-points) on 4 vCPUs (AMD EPYC), summing to 63 s.", "r²SCAN+rVV10 single point with band energies (6 atoms, 200 k-points, bands at 197 k-points): 9 s on 16 vCPUs (AMD EPYC).", "r²SCAN+rVV10 single point with band energies (6 atoms, 200 k-points, bands at 197 k-points): 64 s on 4 vCPUs (Intel Xeon).", "Together these used 79 vCPU-minutes."]}}